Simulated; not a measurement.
{"material": "amorphous Ta₀.₆Dy₀.₄O₂.₁ on 4H-SiC", "family": "amorphous insulators on GaN and silicon carbide", "design": {"channel": "4H-SiC", "host": "Ta", "guest": "Dy", "share": 0.4, "nitrogen": 0}, "what": "one cell of amorphous Ta₀.₆Dy₀.₄O₂.₁", "formula": "Dy12Ta18O63", "method": "Quenched from the melt with the learned potential PET-MAD, which also gave the vibrations, and relaxed with its cell in r²SCAN (our DFT code). The gap with vibrations is from one snapshot, so its difference from the gap at rest is noisy. A gap is at Γ. It passes over one filled level for every 20 anions, and up to as many empty ones that are spread over fewer than ten atoms. The optical permittivity is from r²SCAN in VASP.", "check_against_measurements": {"summary": "Barriers for holes were compared with 18 photoemission values from three groups, mostly of simple oxides on GaN. A change of insulator within one group's values was 0.63 eV off, against 1.03 eV for predicting no change, but among the metal oxides alone it was hardly better than predicting no change. Barriers for electrons failed the same check (1.6 eV off, no better than no change), and oxynitrides, the interface's own dipole and the other properties are unchecked.", "properties": {"barrier for holes": {"bar": "missed, with an error in a change of 0.63 eV, where 0.5 was allowed and predicting no change gives 1.03", "least_change_taken_as_resolved": "0.65 eV"}}, "failed": {"barrier for electrons": "an error in a change of 1.63 eV, against a bar of 0.50 and 1.60 for predicting no change"}}, "known_limit": "Against 12 measured cases on GaN and SiC, ten of this method's conduction edges were within about 0.8 eV, as often high as low. MgO's was about 3 eV too low, and that of an oxide of Al and Ti 1.5 eV too high. So a change in the barrier for electrons between insulators was no better than predicting none. Where our DFT code holds a lanthanide's 4f shell in the core, it uses pslibrary's PAW files with an added f projector. That projector was set by agreement with VASP, so a repeat in VASP isn't wholly independent.", "caveats": ["The learned potential treated Dy as Y. DFT has Dy with its 4f shell in the core, so the edges leave out any 4f levels.", "By our own rule, a cell is partly crystallised if its cations' strongest Bragg peak is over half a perfect crystal's. Glassy ones have 0.15 to 0.4 of it, and some lie between.", "The hybrid's gaps of these glasses can miss those of real films by about 2 eV either way. Silica's is 9.9 eV against a measured 8.9 (Afanas'ev and Stesmans, 2000), and MgO's barriers on GaN are 2.3 eV for holes and 0.1 for electrons, against a measured 1.2 and 2.8 (Supardan and colleagues, 2019)."], "quench_ps": 13.8, "partly_crystallised": false, "density_g_cm3": 7.926, "optical_permittivity_zz": 3.939, "gap_ev": {"r2scan": 4.465, "hse06": 5.357, "dielectric_dependent_pbe0": 6.162, "dielectric_dependent_pbe0_with_vibrations": 5.79}, "cations": {"Dy": {"anions_around": 6.833, "median_bond_angstrom": 2.306}, "Ta": {"anions_around": 5.722, "median_bond_angstrom": 1.969}}, "largest_force_left_ev_angstrom": 0.035, "structure_from_learned_potential": {"lattice_angstrom": [[10.92, 0.0, 0.0], [0.0, 10.92, 0.0], [0.0, 0.0, 10.92]], "sites_fractional": [["Ta", 0.4595, 0.6495, 0.8513], ["Dy", 0.3694, 0.0184, 0.2493], ["O", 0.2938, 0.0614, 0.0268], ["Dy", 0.7866, 0.1564, 0.2383], ["O", 0.2785, 0.5335, 0.4527], ["O", 0.5348, 0.4338, 0.1293], ["O", 0.6214, 0.8997, 0.5981], ["Ta", 0.5501, 0.8836, 0.9636], ["O", 0.963, 0.739, 0.8983], ["O", 0.0932, 0.1977, 0.1253], ["O", 0.9644, 0.1433, 0.3405], ["O", 0.0783, 0.9007, 0.0517], ["Dy", 0.5636, 0.6205, 0.2128], ["O", 0.2506, 0.7837, 0.517], ["O", 0.3704, 0.5938, 0.2365], ["O", 0.4071, 0.681, 0.6778], ["O", 0.9309, 0.7089, 0.1657], ["O", 0.2611, 0.8307, 0.2592], ["O", 0.7884, 0.9371, 0.3925], ["O", 0.5127, 0.9582, 0.1099], ["Dy", 0.2812, 0.1775, 0.5762], ["O", 0.0971, 0.0946, 0.6156], ["Ta", 0.1051, 0.488, 0.4125], ["O", 0.3602, 0.514, 0.8846], ["Ta", 0.1791, 0.1772, 0.9798], ["O", 0.8162, 0.9762, 0.1396], ["Ta", 0.4117, 0.3512, 0.7975], ["O", 0.429, 0.2606, 0.4642], ["O", 0.3099, 0.3007, 0.9738], ["O", 0.6884, 0.7695, 0.2697], ["Dy", 0.7553, 0.36, 0.7396], ["Ta", 0.8781, 0.6382, 0.5554], ["Ta", 0.6259, 0.8598, 0.4354], ["Ta", 0.6797, 0.3784, 0.0555], ["O", 0.5197, 0.97, 0.3714], ["O", 0.4919, 0.4133, 0.6613], ["Ta", 0.9633, 0.1378, 0.7321], ["O", 0.9096, 0.9597, 0.7958], ["O", 0.5483, 0.4662, 0.3924], ["Ta", 0.8932, 0.5146, 0.2108], ["Ta", 0.1125, 0.7763, 0.1715], ["Ta", 0.1078, 0.2344, 0.3034], ["O", 0.6746, 0.2179, 0.381], ["O", 0.6093, 0.6025, 0.7929], ["O", 0.7043, 0.8245, 0.9315], ["Dy", 0.7941, 0.6422, 0.902], ["O", 0.5104, 0.6977, 0.0147], ["O", 0.9518, 0.7857, 0.5647], ["O", 0.1696, 0.8478, 0.7682], ["O", 0.803, 0.3576, 0.1871], ["O", 0.8164, 0.1799, 0.8196], ["Ta", 0.5968, 0.3062, 0.4983], ["Ta", 0.3105, 0.8367, 0.6688], ["O", 0.916, 0.5837, 0.3831], ["O", 0.0081, 0.8786, 0.3027], ["O", 0.4855, 0.7244, 0.4126], ["O", 0.2035, 0.3847, 0.2398], ["O", 0.7189, 0.6937, 0.5104], ["O", 0.9999, 0.4923, 0.0889], ["Dy", 0.9878, 0.9793, 0.4811], ["O", 0.7424, 0.5629, 0.1212], ["Ta", 0.8436, 0.8501, 0.2406], ["Ta", 0.0383, 0.8834, 0.8784], ["O", 0.1334, 0.6406, 0.312], ["O", 0.9554, 0.315, 0.6866], ["O", 0.4203, 0.8293, 0.8442], ["O", 0.114, 0.5525, 0.8366], ["O", 0.1496, 0.3203, 0.4624], ["O", 0.7733, 0.4395, 0.9226], ["O", 0.248, 0.3715, 0.6909], ["O", 0.187, 0.6743, 0.0642], ["O", 0.0461, 0.5246, 0.5741], ["Ta", 0.3085, 0.6859, 0.3689], ["Dy", 0.4771, 0.165, 0.011], ["Dy", 0.3996, 0.3717, 0.287], ["O", 0.0963, 0.3196, 0.8839], ["O", 0.5557, 0.3309, 0.8995], ["O", 0.85, 0.5752, 0.7146], ["O", 0.3776, 0.1906, 0.7664], ["O", 0.5642, 0.031, 0.8772], ["O", 0.9895, 0.3897, 0.3142], ["O", 0.4253, 0.1967, 0.1996], ["Dy", 0.5573, 0.5817, 0.5621], ["Dy", 0.6968, 0.0386, 0.7234], ["O", 0.6372, 0.2133, 0.6409], ["Dy", 0.1862, 0.48, 0.0183], ["O", 0.8632, 0.0767, 0.604], ["Ta", 0.0931, 0.4246, 0.736], ["O", 0.6695, 0.208, 0.0758], ["O", 0.7104, 0.4346, 0.5587], ["O", 0.3567, 0.9862, 0.6192], ["O", 0.0869, 0.0799, 0.8653], ["O", 0.2173, 0.1127, 0.3605]]}, "structure_after_r2scan": {"lattice_angstrom": [[11.106, 0.013, -0.355], [0.013, 11.231, 0.335], [-0.355, 0.335, 10.461]], "sites_fractional": [["Ta", 0.4773, 0.6525, 0.8609], ["Dy", 0.354, 0.0197, 0.2421], ["O", 0.2767, 0.0836, 0.0356], ["Dy", 0.7644, 0.1422, 0.2654], ["O", 0.2985, 0.5469, 0.4626], ["O", 0.5287, 0.4297, 0.1488], ["O", 0.6352, 0.8965, 0.5994], ["Ta", 0.5694, 0.8756, 0.9849], ["O", 0.9335, 0.7386, 0.8484], ["O", 0.0795, 0.2198, 0.119], ["O", 0.9608, 0.1359, 0.3354], ["O", 0.0599, 0.9057, 0.0382], ["Dy", 0.5612, 0.6047, 0.2332], ["O", 0.2707, 0.7996, 0.5048], ["O", 0.3638, 0.6193, 0.2197], ["O", 0.4243, 0.6878, 0.6792], ["O", 0.9152, 0.7157, 0.1408], ["O", 0.2419, 0.8356, 0.2489], ["O", 0.7768, 0.9344, 0.3743], ["O", 0.4894, 0.9537, 0.1008], ["Dy", 0.2741, 0.1745, 0.6047], ["O", 0.0959, 0.0795, 0.5738], ["Ta", 0.1505, 0.4747, 0.4077], ["O", 0.3691, 0.5281, 0.8933], ["Ta", 0.1742, 0.2072, 0.9736], ["O", 0.7868, 0.9982, 0.1299], ["Ta", 0.3903, 0.372, 0.8056], ["O", 0.4251, 0.2559, 0.4853], ["O", 0.2902, 0.3276, 0.9836], ["O", 0.6739, 0.7692, 0.2647], ["Dy", 0.7951, 0.3418, 0.7529], ["Ta", 0.8763, 0.6188, 0.5464], ["Ta", 0.6285, 0.8547, 0.432], ["Ta", 0.6596, 0.3717, 0.0616], ["O", 0.5142, 0.9594, 0.3649], ["O", 0.4781, 0.4212, 0.6692], ["Ta", 0.9828, 0.128, 0.7023], ["O", 0.0039, 0.9609, 0.785], ["O", 0.5349, 0.4622, 0.4028], ["Ta", 0.8804, 0.4903, 0.2189], ["Ta", 0.0836, 0.7813, 0.1728], ["Ta", 0.0931, 0.2308, 0.3008], ["O", 0.6608, 0.2288, 0.404], ["O", 0.6283, 0.6124, 0.8162], ["O", 0.7276, 0.8065, 0.017], ["Dy", 0.8112, 0.6235, 0.9435], ["O", 0.5169, 0.7008, 0.031], ["O", 0.9559, 0.7582, 0.5481], ["O", 0.2044, 0.8235, 0.7719], ["O", 0.798, 0.3411, 0.203], ["O", 0.8503, 0.15, 0.8107], ["Ta", 0.5867, 0.3135, 0.5193], ["Ta", 0.3316, 0.8422, 0.6665], ["O", 0.8628, 0.5762, 0.3702], ["O", 0.9809, 0.8744, 0.2814], ["O", 0.4889, 0.7185, 0.4108], ["O", 0.2099, 0.4046, 0.2401], ["O", 0.719, 0.6878, 0.5277], ["O", 0.9707, 0.5112, 0.0758], ["Dy", 0.9736, 0.9526, 0.4742], ["O", 0.7271, 0.5463, 0.1268], ["Ta", 0.8126, 0.8488, 0.1985], ["Ta", 0.0659, 0.8281, 0.878], ["O", 0.132, 0.6368, 0.3013], ["O", 0.9724, 0.3005, 0.6662], ["O", 0.4541, 0.832, 0.8416], ["O", 0.1307, 0.577, 0.8182], ["O", 0.1711, 0.311, 0.4633], ["O", 0.7626, 0.424, 0.9301], ["O", 0.2314, 0.3836, 0.7049], ["O", 0.1416, 0.7016, 0.0302], ["O", 0.0507, 0.5198, 0.5407], ["Ta", 0.3129, 0.6969, 0.3573], ["Dy", 0.4797, 0.1483, 0.9935], ["Dy", 0.4004, 0.3408, 0.2802], ["O", 0.0663, 0.3652, 0.8985], ["O", 0.5339, 0.3392, 0.9235], ["O", 0.8989, 0.5278, 0.7145], ["O", 0.3814, 0.2053, 0.7952], ["O", 0.5983, 0.0163, 0.8867], ["O", 0.0014, 0.3925, 0.3184], ["O", 0.4389, 0.1836, 0.1924], ["Dy", 0.5578, 0.5806, 0.5741], ["Dy", 0.7039, 0.045, 0.7135], ["O", 0.6411, 0.2231, 0.6742], ["Dy", 0.1658, 0.5034, 0.0238], ["O", 0.8597, 0.0581, 0.5866], ["Ta", 0.0743, 0.4502, 0.7343], ["O", 0.6583, 0.2048, 0.0871], ["O", 0.7033, 0.4371, 0.584], ["O", 0.3645, 0.9984, 0.6313], ["O", 0.1357, 0.1551, 0.809], ["O", 0.2236, 0.1287, 0.3383]]}, "run_times": ["r²SCAN and HSE06 on the channel's crystal in our DFT code (8 atoms): 8 s on 16 vCPUs (Intel Xeon).", "melt, quench and vibrations of the glass with PET-MAD, 6 runs (93 atoms): 1,343 to 2,155 s each on 4 vCPUs (AMD EPYC).", "r²SCAN relaxation of the glass in our DFT code, 6 runs (93 atoms): 147 to 464 s each on 16 vCPUs (AMD EPYC, Intel Xeon).", "levels of the glass in our DFT code, once with HSE06 and twice with dielectric-dependent PBE0, 6 runs (93 atoms): 203 to 456 s each on 16 vCPUs (AMD EPYC, Intel Xeon).", "melt and quench of the insulator on the channel with PET-MAD, 10 runs (273 atoms): 717 to 4,980 s each on 16 vCPUs (AMD EPYC, Intel Xeon).", "r²SCAN relaxation of the stack in our DFT code, 10 runs (369 atoms): 202 to 320 s each on 16 vCPUs (AMD EPYC)."]}